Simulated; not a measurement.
{"series": "desorption of a radical, as the site changes (reaction: CH₃* → CH₃(g); crystal: InAs; face: (001)-β2(2×4); cover of the other sites: none; other atom's group: nothing)", "what_changes": "the site", "about": "These values are gathered from the members' own records, and the series may have further members that aren't given here. A pair of members is compared in the methods that have both. The methods disagree on it if two put it in opposite orders, each by more than any stated margin, and it's otherwise too close to tell if one is within that margin. Signs are counted likewise. A percentage is null where the mean size is within the margin. Agreement between methods doesn't show that they're right.", "quantities": [{"quantity": "the desorption energy, in eV", "methods_and_checks": ["Plane-wave PAW DFT on slabs in the DFT code, with no zero-point terms. A learned potential proposed the structures, r²SCAN+rVV10 converged them, and any other method is a single point on those. Too few measurements were found to check this sort of step. Against the measured barrier to methyl's desorption from GaAs(001), whose face and coverage needn't be ours, r²SCAN+rVV10 was 0.37 eV too low (19% of its size). On the same structures the error was 0.26 eV (13%) in HSE06-D3(BJ), 0.36 eV (18%) in rev-vdW-DF2, 0.74 eV (38%) in RPBE. RPBE has no dispersion term, so can put a state that dispersion binds, as it does a large adsorbed molecule, far too high. The methods' agreement is therefore also counted without it."], "members": [{"member": "at a surface As atom", "r²SCAN+rVV10": 1.53, "HSE06-D3(BJ)": 1.66, "rev-vdW-DF2": 1.64, "RPBE": 1.29}, {"member": "at a surface In atom at the trench's edge", "r²SCAN+rVV10": 1.26, "HSE06-D3(BJ)": 1.38, "rev-vdW-DF2": 1.29, "RPBE": 0.96}], "agreement": {"margin": 0.03, "all methods but RPBE": {"on_each_member's_sign": {"agree": 2, "disagree": 0}, "on_each_pair's_order": {"agree": 1, "disagree": 0}}, "all methods": {"on_each_member's_sign": {"agree": 2, "disagree": 0}, "on_each_pair's_order": {"agree": 1, "disagree": 0}}, "HSE06-D3(BJ) against r²SCAN+rVV10": {"on_each_member's_sign": {"agree": 2, "disagree": 0}, "on_each_pair's_order": {"agree": 1, "disagree": 0}, "mean_difference": 0.125, "mean_absolute_difference_as_percent_of_the_mean_size": 9.0, "mean_absolute_difference_in_changes_between_members_as_percent_of_their_mean_size": 3.7}, "rev-vdW-DF2 against r²SCAN+rVV10": {"on_each_member's_sign": {"agree": 2, "disagree": 0}, "on_each_pair's_order": {"agree": 1, "disagree": 0}, "mean_difference": 0.07, "mean_absolute_difference_as_percent_of_the_mean_size": 5.0, "mean_absolute_difference_in_changes_between_members_as_percent_of_their_mean_size": 29.6}, "RPBE against r²SCAN+rVV10": {"on_each_member's_sign": {"agree": 2, "disagree": 0}, "on_each_pair's_order": {"agree": 1, "disagree": 0}, "mean_difference": -0.27, "mean_absolute_difference_as_percent_of_the_mean_size": 19.4, "mean_absolute_difference_in_changes_between_members_as_percent_of_their_mean_size": 22.2}}}]}